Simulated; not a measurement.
{"formula": "In2O3", "space_group": "Ia-3", "property": "a dopant's or impurity's charge states, levels and formation energy", "of": {"defect": "Ta on In's site", "site": ["In", "24d", 0.2839, 0, 0.25]}, "series": ["Guests on In's site in In2O3 (Ia-3)", "Ta on In's site in different crystals"], "results": {"r²SCAN": {"method": {"name": "r²SCAN supercell at one k-point, searched from several starting structures in PBEsol, corrected for its size, and set against HSE06's band edges, with the energies of the states that are stable or nearly so from a larger supercell of 160 atoms", "program": "VASP 6.6.1 for the supercells and the alignment of the band edges, and our DFT code for the host's permittivities, gap in HSE06 and competing phases, with our own scripts for the search, the relaxations and the size correction", "known_error": "As it's run here, against 33 measured levels of 4d and 5d metals on a site (21 in Si or Ge), this method was 0.18 eV off on average, or 14% of the gap (35% at worst), and mostly too high, where guessing mid-gap is 26% off. Any that it didn't find in the gap (5) count as at its edge. That passed our mark. The tests of the method as it's run here weren't blind: the calculation, and our rules for which values count, were refined after results on those cases had been seen, though nothing was fitted to them. Formation energies were checked only for 8 interstitial 3d metals in Si, and were 0.43 eV (16%) from measured ones on average, and mostly too low.", "formation_energies": "They are VASP's, all lowered by 0.05 eV, which is our DFT code's difference from it on single points at a charge of +2, each with its own elements. That is because VASP's PAW files here are lighter."}, "values": {"host_band_gap_in_HSE06_eV": 2.6, "stable_charges": [2, 1, 0], "further_charges_may_be_stable": true, "transition_levels": [{"charges": "+2/+1", "rests_on": "a hydrogen-like model with r²SCAN's band mass", "above_valence_band_eV": 2.5, "below_conduction_band_eV": 0.1, "kind": "shallow donor"}, {"charges": "+1/0", "rests_on": "a hydrogen-like model with r²SCAN's band mass", "above_valence_band_eV": 2.58, "below_conduction_band_eV": 0.03, "kind": "shallow donor"}], "formation_energy_with_fermi_level_at_valence_band_top_eV": {"+2": -5.49, "+1": -2.99, "0": -0.41}, "formation_energy_with_fermi_level_in_mid_gap_eV": -2.89, "growth_for_these_energies": {"favours_the_defect": "most", "chemical_potentials_from_elements_at_0_K_eV": {"Ta": -3.48, "In": -0.02}, "in_equilibrium_with": ["solid InO from Alexandria", "solid InTaO₄ from the Materials Project"]}}, "bader_charges": {"method": "Bader's partition of r²SCAN's density in our DFT code, on VASP's structures and spins, in units of e. They are usually much smaller than formal charges.", "by_the_cell's_charge": {"+2": {"guest": 3.01, "atom_that_it_replaces": 1.95, "nearest_neighbours": [{"element": "O", "count": 6, "mean_charge": -1.3, "in_the_perfect_crystal": -1.3}]}}}, "second_code": {"method": "Our DFT code repeated the stable states in r²SCAN as single points on VASP's structures and spins, with its own PAW files and its own energies of the elements. It then searched each for a lower electronic state, with the spin free and the atoms held. The structures, the band edges, any change in a larger supercell and any hydrogen-like estimate are taken from the first calculation, so those aren't checked.", "formation_energy_from_the_elements_in_mid_gap": {"VASP_eV": -6.29, "dft_eV": -6.34, "difference_as_percent": -0.8}, "search_by_charge": {"+2": "It found no state more than 0.05 eV lower."}}}, "HSE06": {"method": {"name": "HSE06 supercell at one k-point, with the atoms relaxed from where r²SCAN left them after a search in PBEsol, and corrected for its size, with r²SCAN's changes of energy in a larger supercell of 160 atoms", "program": "Our DFT code, after the semilocal runs in VASP 6.6.1, with our own scripts for the search, the relaxations and the size correction", "known_error": "As it's run here, against 33 measured levels of 4d and 5d metals on a site (21 in Si or Ge), this method was 0.12 eV off on average, or 10% of the gap (32% at worst), and mostly too high, where guessing mid-gap is 26% off. Any that it didn't find in the gap (6) count as at its edge. That passed our mark. The tests of the method as it's run here weren't blind: the calculation, and our rules for which values count, were refined after results on those cases had been seen, though nothing was fitted to them."}, "values": {"host_band_gap_eV": 2.61, "stable_charges": [2, 1, 0], "further_charges_may_be_stable": true, "transition_levels": [{"charges": "+2/+1", "rests_on": "a hydrogen-like model with r²SCAN's band mass", "above_valence_band_eV": 2.51, "below_conduction_band_eV": 0.1, "kind": "shallow donor"}, {"charges": "+1/0", "rests_on": "a hydrogen-like model with r²SCAN's band mass", "above_valence_band_eV": 2.58, "below_conduction_band_eV": 0.03, "kind": "shallow donor"}]}}, "DD-RSH-CAM": {"method": {"name": "DD-RSH-CAM supercell at one k-point, with the atoms relaxed from where r²SCAN left them after a search in PBEsol, and corrected for its size, with r²SCAN's changes of energy in a larger supercell of 160 atoms", "program": "Our DFT code, after the semilocal runs in VASP 6.6.1, with our own scripts for the search, the relaxations and the size correction", "known_error": "As it's run here, against 31 measured levels of 4d and 5d metals on a site (21 in Si or Ge), this method was 0.17 eV off on average, or 13% of the gap (32% at worst), and mostly too high, where guessing mid-gap is 25% off. Any that it didn't find in the gap (6) count as at its edge. That passed our mark. It gave no value for 2 more. The tests of the method as it's run here weren't blind: the calculation, and our rules for which values count, were refined after results on those cases had been seen, though nothing was fitted to them."}, "values": {"host_band_gap_eV": 3.68, "stable_charges": [2, 1, 0], "further_charges_may_be_stable": true, "transition_levels": [{"charges": "+2/+1", "rests_on": "a hydrogen-like model with r²SCAN's band mass", "above_valence_band_eV": 3.58, "below_conduction_band_eV": 0.1, "kind": "shallow donor"}, {"charges": "+1/0", "rests_on": "a hydrogen-like model with r²SCAN's band mass", "above_valence_band_eV": 3.65, "below_conduction_band_eV": 0.03, "kind": "shallow donor"}]}}}, "agreement": "The functionals r²SCAN, HSE06 and DD-RSH-CAM agree that this defect can turn positive (a donor level), and that it is stable at a charge of +2, +1 and 0. A level counts here however deep it is, and needn't dope the crystal. Further charges may be stable in each. Of the levels that can be compared, (+2/+1) differs most: r²SCAN, HSE06 and DD-RSH-CAM make it shallow by the same hydrogen-like model, and differ by 1% of the gap. These results aren't independent: the hybrids start from r²SCAN's structures and spins, or from each other's, and try no other charge, and r²SCAN takes HSE06's band edges.", "formation_energy_from_the_elements_in_mid_gap": {"about": "The guest comes from its element at 0 K, and any atom that it replaces returns to its own, so no compound limits their chemical potentials. The Fermi level is in the middle of HSE06's gap, and each method has its own lowest charge there. The elements have r²SCAN's structures and magnetic orders in each method, but for weak moments and moves worth under 0.05 eV, and any change that r²SCAN found in a larger supercell is added in each. Unless it's noted otherwise, the r²SCAN and rev-vdW-DF2 values are VASP's, shifted by our DFT code's difference from it on single points in r²SCAN. The HSE06 value comes from the same code and supercells as its levels, with no dispersion forces. The rev-vdW-DF2 value comes from single points in VASP on r²SCAN's structures and spins, at each charge within 0.5 eV of the lowest in r²SCAN. HSE06's and rev-vdW-DF2's formation energies haven't been checked against measurements. HSE06's value rests on elemental Ta, and a hybrid is poorly suited to a metal with partly filled d bands.", "r²SCAN": {"program": "VASP, shifted towards our DFT code", "charge": 2, "energy_eV": -6.34}, "HSE06": {"program": "our DFT code", "charge": 2, "energy_eV": -6.5, "by_charge_with_fermi_level_at_valence_band_top_eV": {"+2": -9.11}}, "rev-vdW-DF2": {"program": "VASP, shifted towards our DFT code", "charge": 2, "energy_eV": -6.29}, "agreement": {"on_the_sign": "they agree", "spread_eV": 0.21, "spread_as_percent_of_the_mean_size": 3}}, "explaining_quantities": {"about": "These are for the first supercell, and the charges that came out stable, except those whose energy is only an estimate. Each functional relaxes from the last one's structure, and stops once it's predicted to gain under 8 meV more (16 in r²SCAN, after its first step), so distances may be a few hundredths of an Å off its own minimum, or still the last one's. One k-point can split bonds that should be equal, by as much as 6% for a soft centre in a narrow gap, and so a splitting of that size doesn't show a real distortion. A guest's move off its site may be false too. Orbitals are Kohn–Sham ones at the supercell's one k-point, which misses the band edges, and count from that functional's own valence-band top with no correction for the cell's charge, so they aren't transition levels. The nearest atoms needn't all be bonded.", "host_band_edges_on_r²SCAN's_structure_with_the_mean_potentials_aligned": {"r²SCAN": {"valence_band_top_eV": 0.0, "conduction_band_bottom_eV": 1.66}, "HSE06": {"valence_band_top_eV": -0.75, "conduction_band_bottom_eV": 1.85}}, "host_static_permittivity_in_r²SCAN_principal_values": [10.5, 10.5, 10.5], "r²SCAN": {"moments_and_shares": "within VASP's atomic spheres", "nearest_atoms_of_the_replaced_atom_Å": {"O": [2.14, 2.14, 2.21, 2.21, 2.23, 2.23]}, "by_charge": {"+2": {"nearest_atoms_Å": {"O": [1.97, 1.97, 1.98, 1.98, 2.12, 2.12]}, "guest_off_its_site_Å": 0.01, "largest_move_of_a_host_atom_Å": 0.24, "the_cell's_moment_μB": 0, "highest_filled_orbital": {"eV": -0.1, "percent_on_the_guest": 0}, "lowest_empty_orbital": {"eV": 2.51, "percent_on_the_guest": 1}}}}, "HSE06": {"moments_and_shares": "Hirshfeld's and Voronoi's, in our DFT code", "nearest_atoms_of_the_replaced_atom_Å": {"O": [2.14, 2.14, 2.2, 2.21, 2.22, 2.23]}, "by_charge": {"+2": {"nearest_atoms_Å": {"O": [1.95, 1.95, 1.97, 1.97, 2.12, 2.12]}, "guest_off_its_site_Å": 0.02, "largest_move_of_a_host_atom_Å": 0.25, "the_cell's_moment_μB": 0, "highest_filled_orbital": {"eV": -0.1, "percent_on_the_guest": 0}, "lowest_empty_orbital": {"eV": 3.47, "percent_on_the_guest": 0}}}}, "DD-RSH-CAM": {"moments_and_shares": "Hirshfeld's and Voronoi's, in our DFT code", "nearest_atoms_of_the_replaced_atom_Å": {"O": [2.14, 2.14, 2.21, 2.21, 2.22, 2.22]}, "by_charge": {"+2": {"nearest_atoms_Å": {"O": [1.95, 1.95, 1.97, 1.97, 2.11, 2.11]}, "guest_off_its_site_Å": 0.01, "largest_move_of_a_host_atom_Å": 0.25, "the_cell's_moment_μB": 0, "highest_filled_orbital": {"eV": -0.1, "percent_on_the_guest": 0}, "lowest_empty_orbital": {"eV": 4.57, "percent_on_the_guest": 0}}}}}, "structure": {"host": {"relaxed_in": "r²SCAN", "relaxed_by": "our DFT code", "cell": {"a": 10.157}, "sites": [["In", "8a", 0, 0, 0], ["In", "24d", 0.2839, 0, 0.25], ["O", "48e", 0.0954, 0.1401, 0.6322]], "starting_structure": "a measured one from the Crystallography Open Database"}, "defect_in_r²SCAN": {"supercell_vectors_Å": [[0.0, 0.0, -10.157], [0.0, 10.157, 0.0], [10.157, 0.0, 0.0]], "the_16_nearest_atoms_from_the_guest_by_charge_Å": {"+2": [["O", -1.45, -0.86, -1.01], ["O", -1.45, 0.87, 1.01], ["O", 0.63, -1.22, 1.42], ["O", 0.63, 1.22, -1.43], ["O", 1.17, -1.36, -1.13], ["O", 1.17, 1.36, 1.13], ["In", 2.23, 0.02, 2.55], ["In", 2.23, -0.02, -2.55], ["In", 2.23, -2.56, 0.32], ["In", 2.23, 2.56, -0.32], ["In", -0.33, 2.22, 2.58], ["In", -0.33, -2.22, -2.58], ["O", 3.5, -0.97, 1.11], ["O", 3.5, 0.97, -1.11], ["In", -0.37, -2.9, 2.54], ["In", -2.9, -0.01, 2.56]]}}}, "notes": {"on all the methods": ["Charges from +2 to 0 were calculated, in a supercell of 80 atoms whose images lie 10.2 Å apart. There, at one mean-value k-point, away from Γ, VASP relaxed 26 defect structures with PBEsol, and then, with r²SCAN, the best at each charge that the defect held. A relaxation stops, often at its first step in the second functional, once it is predicted to gain under 4 meV more in the first or 8 meV in the second (16 after its first step), and that gain is counted. One that runs out of steps may have up to 50 meV left. The size correction (after Kumagai and Oba) uses a static permittivity of 10.5. Of the structures in PBEsol, 4 began from random distortions on the reported site, at a charge of +2. Where PBEsol left other forms near the best there, the lowest few were relaxed in r²SCAN too. That stage found no clearly lower state that is counted. Each of two sites of In had its own search through the charges. The numbers here are for the site In2, on which the defect costs least in r²SCAN, to within 0.05 eV, at a charge of +2.", "The levels on the other site are only for information, and are from r²SCAN's energies in the first supercell, counted from HSE06's valence-band top. On In1 it costs 0.25 eV more in mid-gap, and has (+2/+1) shallow, about 0.1 eV from the conduction-band bottom by a hydrogen-like model; (+1/0) shallow, about 0.026 eV from the conduction-band bottom by a hydrogen-like model.", "Only the nearest neighbours are listed, so longer bonds may be left out.", "An element's sites are numbered in the order in which the structure lists them.", "Every value leaves out spin–orbit coupling, which in r²SCAN hardly changes the host's gap. It is strong in the 5d shell of Ta, so any level or spin that involves that shell is less sure.", "The host was relaxed with its symmetry kept. On a coarser k-mesh that both codes took, VASP's gap with the supercell's PAW files differs from our DFT code's in HSE06 by +0.003 eV (+0.1%), and in DD-RSH-CAM by −0.003 eV (−0.1%).", "DD-RSH-CAM's share of exact exchange comes from the electronic permittivity in r²SCAN, and wasn't made self-consistent. Fitted to the screening in the random-phase approximation on r²SCAN's bands, its inverse range is 1.40 Å⁻¹.", "The search can still miss a lower structure. In 91 settled defects of a random sample, twelve further random starting structures at each charge that they held lowered the least energy at some Fermi level by over 0.1 eV in 11, in r²SCAN's first supercell. The median of those falls was 0.4 eV (17% of the gap), and the largest 1.9 eV. Counting unstable charges too, 27 of 424 states fell by over 0.1 eV. This record's values include no such further random structures.", "To scale any error here, 0.1 eV is 3.8% of this crystal's gap in HSE06. The tests and other runs of ours that the methods' notes cite mostly used earlier builds of the programs."], "on r²SCAN": ["Its formation energy is below zero at every Fermi level, so either the crystal takes up this defect in bulk, or a competing phase that would limit it isn't listed.", "Aligned by the mean electrostatic potential, HSE06's valence-band top lies 0.75 eV below r²SCAN's, and its conduction-band bottom 0.19 eV above r²SCAN's, whose gap is 1.66 eV with the supercell's settings. Unless it is said below, a deep level stays put while those edges move, so its depth changes by that edge's shift.", "With r²SCAN, VASP also relaxed the states that are stable or nearly so in a larger supercell, of 160 atoms whose images lie 14.4 Å apart, and corrected them likewise. That changed their energies by −0.01 eV at +2. The results include those changes, while the structures are the first cell's. Any other charge takes the change of the nearest one that was repeated. Counting from the valence-band top, the first cell alone gave (+2/+1) shallow, about 0.1 eV from the conduction-band bottom by a hydrogen-like model; (+1/0) shallow, about 0.026 eV from the conduction-band bottom by a hydrogen-like model.", "The level (+2/+1) is shallow: no deeper state of its electron was found by a search that began in PBEsol, and a hydrogen-like model with a calculated band mass of 0.21 free-electron masses binds it by roughly 0.1 eV. The level (+1/0) is shallow: no deeper state of its electron was found by a search that began in PBEsol, and a hydrogen-like model with a calculated band mass of 0.21 free-electron masses binds it by roughly 0.026 eV.", "At a charge of +2, it has 6 O at 1.97 to 2.12 Å, where In had 6 O at 2.14 to 2.23 Å.", "Where Ta has a partly filled d or f shell, its levels are less sure, since r²SCAN misplaces such a shell. No run was made at a negative charge, since the search stops where PBEsol shows no level of the defect's own for more electrons, so such a state isn't ruled out.", "O₂ is taken as no richer than at 1000 K and 1 bar, and all else is at 0 K.", "HSE06 often makes so wide a gap too narrow, by a few tenths of an eV or, in the widest, by over 2 eV, so levels may lie further from one edge or both than is given, and one just inside the true gap may be missed. The edges' error also passes into the formation energies of charged states, and of those with a shallow or localised carrier.", "The chemical potentials rest on energies at 0 K in r²SCAN, by our DFT code, of the elements, the host and any competing phases, each relaxed within its symmetry and searched for lower magnetic states in small cells. Those phases were picked from lists of known and predicted crystals by earlier calculations and learned potentials' estimates, so one may have been missed. Unmeasured cells that seem to be only the host with a little of the guest weren't counted.", "The potentials depend on a compound of which our lists have no measured structure. If it isn't really so stable, the defect would usually cost less."], "on HSE06": ["Our DFT code then relaxed the perfect cell and two of the defect's structures in HSE06, on the same lattice. The perfect cell's atoms hardly moved. The valence-band top and the gap of 2.61 eV are HSE06's by our DFT code for the crystal's own cell, whose atoms were relaxed likewise, but on a k-mesh and with its symmetry kept. That hardly changed the gap.", "At each structure's end our DFT code searched for a lower electronic state, with the net spin free. The atoms were held in that search, so it can miss a state that is lower only once they have moved. For the states that count it found none more than 0.03 eV lower.", "With r²SCAN, VASP also relaxed the states that are stable or nearly so in a larger supercell, of 160 atoms whose images lie 14.4 Å apart, and corrected them likewise. That changed their energies by −0.01 eV at +2. HSE06 wasn't run in that cell, and its energies at those charges are given the same changes. Any other charge takes the change of the nearest one that was repeated.", "As the Fermi level rises through the gap, the defect's charge goes from +2 to +1, then 0. (+2/+1) is shallow: no deeper state of its electron was found, and a hydrogen-like model with a calculated band mass of 0.21 free-electron masses binds it by roughly 0.1 eV. (+1/0) is shallow: no deeper state of its electron was found, and a hydrogen-like model with a calculated band mass of 0.21 free-electron masses binds it by roughly 0.026 eV. No negative state was found to be stable in the gap.", "Counting from the valence-band top, the study from r²SCAN's energies, in the same gap, has (+2/+1) shallow, about 0.1 eV from the conduction-band bottom by a hydrogen-like model; (+1/0) shallow, about 0.026 eV from the conduction-band bottom by a hydrogen-like model.", "At a charge of +2, it has 6 O at 1.95 to 2.12 Å, where In had 6 O at 2.14 to 2.23 Å.", "In HSE06 some of the charge is in a band at a charge of +1, so that state is left out.", "The defect's own relaxation in HSE06 gained 0.01 eV at +2.", "Where Ta has a partly filled d or f shell, its levels are less sure, since its starting structures and spins come from semilocal functionals, and a hybrid too can misplace such a shell. No run was made at a negative charge, since the search stops where PBEsol shows no level of the defect's own for more electrons, so such a state isn't ruled out.", "These further numbers aren't settled. A state at a charge of +1 isn't counted, since some of the charge is in a band. If it is counted, then by HSE06's own states, at +2 and +1, (+2/+1) lies 0.36 eV inside the conduction band. The energy of so spread an electron depends on the cell. At its one k-point, the perfect crystal's lowest empty level lies 0.93 eV above the conduction-band bottom, and the electron gains up to 0.12 eV by exchange with itself.", "A shallow level's depth isn't the hybrid's own, since the model takes the mass and permittivity that the study in r²SCAN used. HSE06 often makes so wide a gap too narrow, by a few tenths of an eV or, in the widest, by over 2 eV, so levels may lie further from one edge or both than is given, and one just inside the true gap may be missed."], "on DD-RSH-CAM": ["Our DFT code then relaxed the perfect cell and two of the defect's structures in DD-RSH-CAM, on the same lattice. The perfect cell's atoms moved by up to 0.01 Å, which gained 0.03 eV, and the defect's structures were given the same moves beforehand. The valence-band top and the gap of 3.68 eV are DD-RSH-CAM's by our DFT code for the crystal's own cell, whose atoms were relaxed likewise, but on a k-mesh and with its symmetry kept. That hardly changed the gap. DD-RSH-CAM's share of exact exchange falls from 100% at short range to 23% at long range, which is the inverse of the crystal's electronic permittivity, and is half way between at 0.3 Å.", "At each structure's end our DFT code searched for a lower electronic state, with the net spin free. The atoms were held in that search, so it can miss a state that is lower only once they have moved. For the states that count it found none more than 0.03 eV lower.", "With r²SCAN, VASP also relaxed the states that are stable or nearly so in a larger supercell, of 160 atoms whose images lie 14.4 Å apart, and corrected them likewise. That changed their energies by −0.01 eV at +2. DD-RSH-CAM wasn't run in that cell, and its energies at those charges are given the same changes. Any other charge takes the change of the nearest one that was repeated.", "As the Fermi level rises through the gap, the defect's charge goes from +2 to +1, then 0. (+2/+1) is shallow: no deeper state of its electron was found, and a hydrogen-like model with a calculated band mass of 0.21 free-electron masses binds it by roughly 0.1 eV. (+1/0) is shallow: no deeper state of its electron was found, and a hydrogen-like model with a calculated band mass of 0.21 free-electron masses binds it by roughly 0.026 eV. No negative state was found to be stable in the gap.", "Counting from the valence-band top, the study from r²SCAN's energies, in HSE06's gap of 2.6 eV, has (+2/+1) shallow, about 0.1 eV from the conduction-band bottom by a hydrogen-like model; (+1/0) shallow, about 0.026 eV from the conduction-band bottom by a hydrogen-like model.", "At a charge of +2, it has 6 O at 1.95 to 2.11 Å, where In had 6 O at 2.14 to 2.22 Å.", "In DD-RSH-CAM some of the charge is in a band at a charge of +1, so that state is left out.", "The defect's own relaxation in DD-RSH-CAM gained 0.03 eV at +2.", "Where Ta has a partly filled d or f shell, its levels are less sure, since its starting structures and spins come from semilocal functionals, and a hybrid too can misplace such a shell. No run was made at a negative charge, since the search stops where PBEsol shows no level of the defect's own for more electrons, so such a state isn't ruled out.", "These further numbers aren't settled. A state at a charge of +1 isn't counted, since some of the charge is in a band. If it is counted, then by DD-RSH-CAM's own states, at +2 and +1, (+2/+1) lies 0.11 eV inside the conduction band. The energy of so spread an electron depends on the cell. At its one k-point, the perfect crystal's lowest empty level lies 0.96 eV above the conduction-band bottom, and the electron gains up to 0.41 eV by exchange with itself.", "A shallow level's depth isn't the hybrid's own, since the model takes the mass and permittivity that the study in r²SCAN used. In our tests on oxides of Zn, Cd or main-group metals, DD-RSH-CAM's gap was usually wider than the measured one, in nine of them by 0.7 eV on average. So this gap may be too wide, and levels may lie nearer one edge or both than is given."]}, "run_times": ["HSE06 single point, with a search for lower states, in our DFT code (80 atoms): 14 s on one H100.", "HSE06 relaxation, with a search for lower states, in our DFT code (80 atoms): 13 s on one H200.", "HSE06 band edges of the host in our DFT code (40 atoms): 54 s on 16 vCPUs (AMD EPYC).", "HSE06 relaxation of the host's own cell in our DFT code (40 atoms): 105 s on 8 vCPUs (AMD EPYC).", "HSE06 band edges of the host in our DFT code (40 atoms): 225 s on 8 vCPUs (Intel Xeon).", "HSE06 relaxation, with a search for lower states, in our DFT code, 2 runs (80 atoms): 386 to 563 s each on 8 vCPUs (AMD EPYC).", "DD-RSH-CAM single point, with a search for lower states, in our DFT code (80 atoms): 454 s on 8 vCPUs (AMD EPYC).", "DD-RSH-CAM relaxation, with a search for lower states, in our DFT code, 3 runs (80 atoms): 398 to 1,054 s each on 8 vCPUs (AMD EPYC).", "DD-RSH-CAM band edges of the host in our DFT code (40 atoms): 102 s on 16 vCPUs (AMD EPYC).", "DD-RSH-CAM relaxation of the host's own cell in our DFT code (40 atoms): 226 s on 8 vCPUs (Intel Xeon).", "DD-RSH-CAM band edges of the host in our DFT code (40 atoms): 318 s on 8 vCPUs (AMD EPYC).", "HSE06 single point of a reference in our DFT code, 2 runs (1 atoms): 26 to 27 s each on 8 vCPUs (AMD EPYC).", "r²SCAN single point, with a search for lower states, in our DFT code, 2 runs (80 atoms): 42 to 57 s each on 8 vCPUs (AMD EPYC).", "r²SCAN single point of a reference in our DFT code, 2 runs (1 atoms): 4 s each on 8 vCPUs (AMD EPYC)."]}